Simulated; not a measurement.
{"series": "O replaced by S, on a rearranged form of bare anatase TiO₂(001)", "what_changes": "the coverage", "about": "These values are gathered from the members' own records, and the series may have further members that aren't given here. A pair of members is compared in the methods that have both. The methods disagree on it if two put it in opposite orders, each by more than any stated margin, and it's otherwise too close to tell if one is within that margin. Signs are counted likewise. A percentage is null where the mean size is within the margin. Agreement between methods doesn't show that they're right.", "quantities": [{"quantity": "the mean energy of O(surface) + H₂S(g) → S(surface) + H₂O(g), in eV", "methods_and_checks": ["r²SCAN+rVV10, on the lowest structures that a search on learned potentials and DFT's relaxations found. A mean or a change counts from the starting surface. RPBE, rev-vdW-DF2 and HSE06 are single points on the r²SCAN+rVV10 structures and lattice, and of those only rev-vdW-DF2 has dispersion. The cell keeps the untreated lattice, so a modified layer can be strained. Energies have no zero-point, thermal or spin–orbit terms, and none is a barrier. These values haven't been checked against measurements. The starting surface is a rearranged form, which a search with nothing added found below the surface as it was first made."], "members": [{"member": "0.8 per nm², or 1/9 for each (1×1) cell of the unreconstructed face", "note": "The added atoms lie on the surface, and break none of its back bonds.", "r²SCAN+rVV10": -0.88, "RPBE": -0.61, "rev-vdW-DF2": -0.75, "HSE06": -0.87}, {"member": "1.6 per nm², or 2/9 for each (1×1) cell of the unreconstructed face", "note": "The added atoms lie on the surface, and break none of its back bonds.", "r²SCAN+rVV10": -0.53, "RPBE": -0.34, "rev-vdW-DF2": -0.43, "HSE06": -0.53}, {"member": "3.1 per nm², or 4/9 for each (1×1) cell of the unreconstructed face", "note": "Back bonds broken in the cell, besides those of the atoms that were exchanged: 1. Added atoms that lie beneath a neighbour: 0. Atoms other than H, N, O, S and halogens that lie over 1.2 Å from the starting places that they best match: 2 Ti (up to 2.5 Å). New bonds among the surface's own atoms: 6 Ti–O. These changes count from the rearranged start. Of the back bonds of the surface as it was first made it breaks fewer (none), so some may only undo that rearrangement.", "r²SCAN+rVV10": -0.3, "RPBE": 0.27, "rev-vdW-DF2": -0.18, "HSE06": -0.04}, {"member": "5.5 per nm², or 7/9 for each (1×1) cell of the unreconstructed face", "note": "Back bonds broken in the cell, besides those of the atoms that were exchanged: 1. Added atoms that lie beneath a neighbour: 0. Atoms other than H, N, O, S and halogens that lie over 1.2 Å from the starting places that they best match: 2 Ti (up to 2.5 Å). New bonds among the surface's own atoms: 6 Ti–O. These changes count from the rearranged start. Of the back bonds of the surface as it was first made it breaks fewer (none), so some may only undo that rearrangement.", "r²SCAN+rVV10": -0.14, "RPBE": 0.23, "rev-vdW-DF2": -0.07, "HSE06": 0.02}, {"member": "7.0 per nm², or 1 for each (1×1) cell of the unreconstructed face", "note": "Back bonds broken in the cell, besides those of the atoms that were exchanged: 1. Added atoms that lie beneath a neighbour: 0. Atoms other than H, N, O, S and halogens that lie over 1.2 Å from the starting places that they best match: 2 Ti (up to 2.6 Å). New bonds among the surface's own atoms: 6 Ti–O. These changes count from the rearranged start. Of the back bonds of the surface as it was first made it breaks fewer (none), so some may only undo that rearrangement.", "r²SCAN+rVV10": -0.03, "RPBE": 0.28, "rev-vdW-DF2": 0.02, "HSE06": 0.1}, {"member": "10.9 per nm², or 14/9 for each (1×1) cell of the unreconstructed face", "note": "Back bonds broken in the cell, besides those of the atoms that were exchanged: 1. Added atoms that lie beneath a neighbour: 2. New bonds among the surface's own atoms: 2 Ti–O.", "r²SCAN+rVV10": 0.43, "RPBE": 0.55, "rev-vdW-DF2": 0.41, "HSE06": 0.49}], "agreement": {"margin": 0.03, "all methods": {"on_each_member's_sign": {"agree": 3, "disagree": 2, "too_close_to_tell": 1}, "on_each_pair's_order": {"agree": 13, "disagree": 1, "too_close_to_tell": 1}}, "RPBE against r²SCAN+rVV10": {"on_each_member's_sign": {"agree": 3, "disagree": 2, "too_close_to_tell": 1}, "on_each_pair's_order": {"agree": 13, "disagree": 1, "too_close_to_tell": 1}, "mean_difference": 0.305, "mean_absolute_difference_as_percent_of_the_mean_size": 79.2, "mean_absolute_difference_in_changes_between_members_as_percent_of_their_mean_size": 34.5}, "rev-vdW-DF2 against r²SCAN+rVV10": {"on_each_member's_sign": {"agree": 5, "disagree": 0, "too_close_to_tell": 1}, "on_each_pair's_order": {"agree": 15, "disagree": 0}, "mean_difference": 0.075, "mean_absolute_difference_as_percent_of_the_mean_size": 21.2, "mean_absolute_difference_in_changes_between_members_as_percent_of_their_mean_size": 12.1}, "HSE06 against r²SCAN+rVV10": {"on_each_member's_sign": {"agree": 4, "disagree": 0, "too_close_to_tell": 2}, "on_each_pair's_order": {"agree": 15, "disagree": 0}, "mean_difference": 0.103, "mean_absolute_difference_as_percent_of_the_mean_size": 26.8, "mean_absolute_difference_in_changes_between_members_as_percent_of_their_mean_size": 22.2}}}, {"quantity": "the rise of the vacuum level over the slab's inside, in eV", "methods_and_checks": [{"for": ["0.8 per nm², or 1/9 for each (1×1) cell of the unreconstructed face", "1.6 per nm², or 2/9 for each (1×1) cell of the unreconstructed face"], "about": "r²SCAN+rVV10, on the lowest structures that a search on learned potentials and DFT's relaxations found. A mean or a change counts from the starting surface. RPBE, rev-vdW-DF2 and HSE06 are single points on the r²SCAN+rVV10 structures and lattice, and of those only rev-vdW-DF2 has dispersion. The cell keeps the untreated lattice, so a modified layer can be strained. Energies have no zero-point, thermal or spin–orbit terms, and none is a barrier. These values haven't been checked against measurements. The starting surface is a rearranged form, which a search with nothing added found below the surface as it was first made."}, {"for": ["3.1 per nm², or 4/9 for each (1×1) cell of the unreconstructed face", "5.5 per nm², or 7/9 for each (1×1) cell of the unreconstructed face", "7.0 per nm², or 1 for each (1×1) cell of the unreconstructed face", "10.9 per nm², or 14/9 for each (1×1) cell of the unreconstructed face"], "about": "r²SCAN+rVV10, on the lowest structures that a search on learned potentials and DFT's relaxations found. A mean or a change counts from the starting surface. RPBE, rev-vdW-DF2 and HSE06 are single points on the r²SCAN+rVV10 structures and lattice, and of those only rev-vdW-DF2 has dispersion. The cell keeps the untreated lattice, so a modified layer can be strained. Energies have no zero-point, thermal or spin–orbit terms, and none is a barrier. These values haven't been checked against measurements. The starting surface is a rearranged form, which a search with nothing added found below the surface as it was first made. A rebuilt layer's shift of levels depends on the structure that its search ended in, which all the methods share. In 76 such layers a second search moved it by a mean 22% (0.24 eV) in r²SCAN+rVV10, and by up to 2 eV, with a change of sign. It moved 78 plain overlayers' shifts by a mean 4%, and seven of those by 0.05 to 0.5 eV."}], "members": [{"member": "0.8 per nm², or 1/9 for each (1×1) cell of the unreconstructed face", "r²SCAN+rVV10": 0.36, "RPBE": 0.35, "rev-vdW-DF2": 0.32, "HSE06": 0.38}, {"member": "1.6 per nm², or 2/9 for each (1×1) cell of the unreconstructed face", "r²SCAN+rVV10": 0.56, "RPBE": 0.55, "rev-vdW-DF2": 0.49, "HSE06": 0.6}, {"member": "3.1 per nm², or 4/9 for each (1×1) cell of the unreconstructed face", "r²SCAN+rVV10": 0.77, "RPBE": 0.74, "rev-vdW-DF2": 0.67, "HSE06": 0.81}, {"member": "5.5 per nm², or 7/9 for each (1×1) cell of the unreconstructed face", "r²SCAN+rVV10": 1.06, "RPBE": 1.03, "rev-vdW-DF2": 0.91, "HSE06": 1.11}, {"member": "7.0 per nm², or 1 for each (1×1) cell of the unreconstructed face", "r²SCAN+rVV10": 1.1, "RPBE": 1.08, "rev-vdW-DF2": 0.94, "HSE06": 1.16}, {"member": "10.9 per nm², or 14/9 for each (1×1) cell of the unreconstructed face", "r²SCAN+rVV10": 1.01, "RPBE": 0.98, "rev-vdW-DF2": 0.84, "HSE06": 1.07}], "agreement": {"margin": 0.03, "all methods": {"on_each_member's_sign": {"agree": 6, "disagree": 0}, "on_each_pair's_order": {"agree": 14, "disagree": 0, "too_close_to_tell": 1}}, "RPBE against r²SCAN+rVV10": {"on_each_member's_sign": {"agree": 6, "disagree": 0}, "on_each_pair's_order": {"agree": 15, "disagree": 0}, "mean_difference": -0.0217, "mean_absolute_difference_as_percent_of_the_mean_size": 2.7, "mean_absolute_difference_in_changes_between_members_as_percent_of_their_mean_size": 3.1}, "rev-vdW-DF2 against r²SCAN+rVV10": {"on_each_member's_sign": {"agree": 6, "disagree": 0}, "on_each_pair's_order": {"agree": 14, "disagree": 0, "too_close_to_tell": 1}, "mean_difference": -0.115, "mean_absolute_difference_as_percent_of_the_mean_size": 14.2, "mean_absolute_difference_in_changes_between_members_as_percent_of_their_mean_size": 17.8}, "HSE06 against r²SCAN+rVV10": {"on_each_member's_sign": {"agree": 6, "disagree": 0}, "on_each_pair's_order": {"agree": 15, "disagree": 0}, "mean_difference": 0.045, "mean_absolute_difference_as_percent_of_the_mean_size": 5.6, "mean_absolute_difference_in_changes_between_members_as_percent_of_their_mean_size": 5.0}}}]}